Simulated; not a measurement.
{"formula": "MnSbTe", "space_group": "P3m1", "property": "electric field gradients and quadrupole couplings", "method": {"name": "r²SCAN+rVV10", "program": "dft", "known_error": "In our tests on 74 crystals, none a known magnet or with a U, 83 quadrupole couplings lay typically 10% from the measured ones, but small ones can be far off, and in four salts with nearly degenerate d orbitals Fe's Mössbauer splittings were mostly 1.6 to 3 times too large."}, "notes": ["The gradients are for atoms at rest. Vzz is the tensor's principal value of largest size. A coupling is the size of eQVzz/h, for the isotope's tabulated quadrupole moment Q (Stone, IAEA, INDC(NDS)-0833, 2021).", "Spin–orbit coupling is left out, which can move the gradients at and beside Sb and Te. In our tests it moved some heavy elements' by next to nothing, and Bi's in Bi₂Se₃ by over half.", "The gradients are those of the magnetic state, whose order, uneven filling of the orbitals or slight distortion can give a site a gradient or an asymmetry that the structure's symmetry forbids. Where it makes a site's atoms differ, the largest is given. An NQR line leaves out the hyperfine field of that order, which would split it.", "The remaining notes are on the crystal's structure and ground state.", "r²SCAN+rVV10 can give a metal moments that are too large, or that the real one lacks, and can choose the wrong order.", "r²SCAN's large moments on Mn made several metals' volumes over 5% too large in our tests."], "caution": "Some of these results are doubtful; see the notes after them.", "values": {"sites": {"Mn": {"Vzz_1e21_V_per_m2": 0.29, "asymmetry": 0.0, "isotope": "55Mn", "quadrupole_coupling_size_MHz": 2.28, "highest_NQR_line_MHz": 0.685}, "Sb": {"Vzz_1e21_V_per_m2": 12.3, "asymmetry": 0.0, "Vzz_axis": "along c", "isotope": "121Sb", "quadrupole_coupling_size_MHz": 162, "highest_NQR_line_MHz": 48.6}, "Te": {"Vzz_1e21_V_per_m2": 11.3, "asymmetry": 0.0}}}, "structure": {"cell": {"a": 3.956, "c": 5.545}, "sites": [["Mn", "1a", 0, 0, 0], ["Sb", "1b", "1/3", "2/3", 0.2626], ["Te", "1c", "2/3", "1/3", 0.7428]], "relaxed_in": "r²SCAN+rVV10", "starting_structure": "a calculated one from the Alexandria database"}, "ground_state": {"method": "r²SCAN+rVV10", "program": "dft", "energy_above_hull_meV_per_atom": 198, "magnetic_order": "antiferromagnetic"}, "notes_on_the_results": {"notes": ["By Löwdin's projections, Sb's p orbital along the axis of Vzz holds 1.08 electrons, and the two across it 1.19 each on average. These counts move charge from anions to cations, so they compare only between sites with like neighbours, and to about 0.03 electron. In our tests an imbalance of under 0.2 electron followed the gradient poorly.", "At Mn and Te, a coarser mesh of k-points may change the gradient by up to a quarter, or by 0.04 × 10²¹ V/m² where it is small.", "The remaining notes are on the crystal's structure and ground state.", "Another structure of this formula, one built by analogy with a form of FeSbTe, in space group P2_1/c, lies 75 meV per atom below the crystal."]}, "run_times": {"this_property": ["r²SCAN+rVV10 single point with electric field gradients, 2 runs (6 atoms, spin-polarised): 32 s (1,536 k-points) and 59 s (3,087 k-points) on 16 vCPUs (Intel Xeon).", "r²SCAN+rVV10 single point (6 atoms, 845 k-points, spin-polarised): 27 s on 16 vCPUs (Intel Xeon).", "Together these used 31 vCPU-minutes."]}}